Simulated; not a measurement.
{"formula": "YAg(SO4)2", "space_group": "P2_1/m", "property": "refractive index and optical absorption", "method": {"name": "r²SCAN by independent particles, moved to HSE06's gap, without excitons, local fields, phonons or spin–orbit coupling", "program": "dft", "known_error": "In our tests on 54 crystals with direct gaps over 1.2 eV, it missed the refractive index measured below the gap by 3% on average, while Abbe numbers were about a quarter too high, and absorption near the edge was often only half the measured."}, "notes": ["The remaining notes are on the crystal's structure and ground state.", "r²SCAN puts Cu's and Ag's filled d levels too high, so such a compound's gap is typically 0.8 to 1.5 eV too narrow, and can close."], "structure": {"cell": {"a": 4.712, "b": 6.862, "c": 9.926, "beta": 95.3}, "sites": [["Ag", "2e", 0.1595, 0.25, 0.36], ["Y", "2e", 0.1576, 0.25, 0.8305], ["S", "2e", 0.631, 0.25, 0.0721], ["S", "2e", 0.6834, 0.25, 0.6061], ["O", "2e", 0.3157, 0.25, 0.0612], ["O", "2e", 0.3839, 0.25, 0.6395], ["O", "2e", 0.6911, 0.25, 0.4602], ["O", "2e", 0.7108, 0.25, 0.9291], ["O", "4f", 0.1623, 0.5803, 0.3263], ["O", "4f", 0.2547, 0.5759, 0.8562]], "relaxed_in": "r²SCAN", "starting_structure": "a guess, made by putting other elements into another crystal's structure, and relaxing or resizing it with learned potentials"}, "values": {"refractive_index_at_long_wavelengths": 1.67, "electronic_permittivity": 2.8, "refractive_index_at_589_nm": 1.69, "refractive_index_at_589_nm_by_polarisation": {"at 33° from a": 1.67, "along b": 1.68, "at 38° from c": 1.72}, "birefringence_at_long_wavelengths": 0.045, "birefringence_at_589_nm": 0.046, "abbe_number": 69, "onset_of_direct_absorption_at_1_per_μm_eV": 5.98, "onset_above_band_gap_eV": 0.93, "onset_of_direct_absorption_at_10_per_μm_eV": 8.11, "direct_absorption_at_589_nm_per_μm": 0, "efficiency_of_an_ideal_solar_cell_0.5_μm_thick_by_direct_absorption_percent": 0.0}, "ground_state": {"method": "r²SCAN", "program": "dft", "energy_above_hull_meV_per_atom": 0, "magnetic_order": "none"}, "notes_on_the_results": {"notes": ["Every transition is moved up by 1.53 eV, which makes the least direct gap 5.83 eV, as in HSE06. The band gap in HSE06 is 5.05 eV, and without phonons nothing is absorbed between the two.", "The transition across r²SCAN's least direct gap, at Γ, is forbidden or nearly so: its Kane energy 2|p|²/m is under 0.01 eV. The first transition at that point whose mean Kane energy is 1 eV or more lies 2.76 eV higher.", "Some polarisation reaches 1 per μm at 5.89 eV, and at 6.71 eV all of them do, a spread of 0.82 eV. The first polarisation lies along b and the last at 9° from c, 90° apart.", "Up to 13 eV, the mean ε₂, smoothed, has peaks of 0.30 at 7.0 eV, 2.9 at 10.4 eV and 3.9 at 12.3 eV.", "The onsets share the error of HSE06's gap. In our tests on crystals other than halides to which it gave 4 to 6 eV, HSE06 missed 14 measured band gaps by 0.4 eV on average, nearly always too narrow, and 28 edges of absorption by as much, either way."]}, "run_times": {"this_property": ["HSE06 single point with band energies (24 atoms, 16 k-points, bands at 4 k-points): 24 s on 16 vCPUs (AMD EPYC).", "r²SCAN single point with independent-particle optics, 2 runs (24 atoms, 48 k-points): 19 s (1 k-point for the optics, 51 empty bands) and 16 min (80 empty bands) on 4 vCPUs (AMD EPYC).", "Together these used 71 vCPU-minutes."]}}